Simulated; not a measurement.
{"formula": "Bi2SnO5", "space_group": "Pnma", "property": "large polarons", "method": {"name": "r²SCAN, by Fröhlich's model and Feynman's solution of it, from the band masses, the Born charges and the vibrations at Γ", "program": "dft", "known_error": "In our tests on six simple semiconductors and halides, the electrons' coupling lay within 20% of the value that follows from measurements in five (listed by Devreese, arXiv:cond-mat/0004497) and was half of it in CuCl (whose measured phonon we took from memory), and holes, edges of d or f bands and compounds of Pb, Bi or Po weren't tested."}, "notes": ["The values leave out spin–orbit coupling.", "The remaining notes are on the crystal's structure and ground state.", "The gap in r²SCAN is typically 20 to 30% too narrow, by our tests.", "With spin–orbit coupling a gap in r²SCAN is usually too narrow, so it needn't be nearer the real one than the gap without."], "caution": "Some of these results are doubtful; see the notes after them.", "values": {"electron_frohlich_coupling": null, "electron_polaron_binding_meV": null, "electron_polaron_mass_m_e": null, "hole_frohlich_coupling": null, "hole_polaron_binding_meV": null, "hole_polaron_mass_m_e": null, "mean_longitudinal_polar_phonon_meV": null}, "structure": {"cell": {"a": 8.05, "b": 3.823, "c": 15.898}, "sites": [["Bi", "4c", 0.1333, 0.25, 0.079], ["Bi", "4c", 0.1758, 0.25, 0.7461], ["Sn", "4c", 0.0968, 0.25, 0.4261], ["O", "4c", 0.226, 0.25, 0.3159], ["O", "4c", 0.308, 0.25, 0.4972], ["O", "4c", 0.3749, 0.25, 0.1429], ["O", "4c", 0.3989, 0.25, 0.6717], ["O", "4c", 0.4351, 0.25, 0.9577]], "relaxed_in": "r²SCAN", "starting_structure": "a calculated one from the Alexandria database"}, "ground_state": {"method": "r²SCAN", "program": "dft", "energy_above_hull_meV_per_atom": 87, "magnetic_order": "none"}, "notes_on_the_results": {"notes": ["A vibration at Γ is imaginary, at 74i cm⁻¹, so the crystal would distort. That vibration's kinetic energy is 52% Bi, 30% O and 19% Sn. The model can't be solved with that vibration. ε∞, which doesn't depend on the vibrations, is 5.38.", "The remaining notes are on the crystal's structure and ground state.", "The ground state's band edges weren't searched for again with spin–orbit coupling, so its gap with that may be too wide."]}, "run_times": {"this_property": ["r²SCAN DFPT Γ-point phonons, permittivity and Born charges with their ground state (32 atoms, 36 k-points, further k-points of its own for the field's response): 3.2 min on 16 vCPUs (Intel Xeon 6975P-C).", "r²SCAN single point with band energies, 3 runs (32 atoms, 16 k-points): from 11 s (bands at 1 k-point) to 2.1 min (bands at 98 k-points) on 4 vCPUs, summing to 3.9 min.", "Together these used 66 vCPU-minutes."]}}